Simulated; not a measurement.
{"formula": "La3Ga2Ge4", "space_group": "C2/m", "property": "electric field gradients and quadrupole couplings", "method": {"name": "r²SCAN", "program": "dft", "known_error": "In our tests on 74 crystals, 83 quadrupole couplings of various elements lay typically 10% from the measured ones, and within 25% four times in five, though small ones can be far off."}, "notes": ["The gradients are for atoms at rest. Vzz is the tensor's principal value of largest size. A coupling is the size of eQVzz/h, for the isotope's tabulated quadrupole moment Q (Stone, IAEA, INDC(NDS)-0833, 2021). A site's number counts its element's sites in the structure's order.", "At La1, La2, Ge1 and Ge2, a coarser mesh of k-points may change the gradient by up to a quarter, or by 0.04 × 10²¹ V/m² where it is small."], "caution": "Some of these results are doubtful; see the notes after them.", "values": {"sites": {"La1": {"Vzz_1e21_V_per_m2": 3.05, "asymmetry": 0.32, "isotope": "139La", "quadrupole_coupling_size_MHz": 15.2, "highest_NQR_line_MHz": 3.22}, "La2": {"Vzz_1e21_V_per_m2": 5.42, "asymmetry": 0.14, "isotope": "139La", "quadrupole_coupling_size_MHz": 27.0, "highest_NQR_line_MHz": 5.78}, "Ga": {"Vzz_1e21_V_per_m2": -3.53, "asymmetry": 0.13, "Vzz_axis": "at 74° to its shortest bond (to Ge)", "isotope": "69Ga", "quadrupole_coupling_size_MHz": 14.6, "highest_NQR_line_MHz": 7.31}, "Ge1": {"Vzz_1e21_V_per_m2": -5.87, "asymmetry": 0.79, "isotope": "73Ge", "quadrupole_coupling_size_MHz": 27.8, "highest_NQR_line_MHz": 4.4}, "Ge2": {"Vzz_1e21_V_per_m2": -8.03, "asymmetry": 0.82, "isotope": "73Ge", "quadrupole_coupling_size_MHz": 38.0, "highest_NQR_line_MHz": 5.98}}}, "structure": {"cell": {"a": 11.678, "b": 4.279, "c": 8.64, "beta": 96.32}, "sites": [["La", "2a", 0, 0, 0], ["La", "4i", 0.3323, 0, 0.3314], ["Ga", "4i", 0.3611, 0, 0.6918], ["Ge", "4i", 0.0323, 0, 0.3637], ["Ge", "4i", 0.2995, 0, 0.964]], "relaxed_in": "r²SCAN", "starting_structure": "a calculated one from the Alexandria database"}, "ground_state": {"method": "r²SCAN", "program": "dft", "energy_above_hull_meV_per_atom": 31, "magnetic_order": "none"}, "notes_on_the_results": {"notes": ["By Löwdin's projections, Ga's p orbital along the axis of Vzz holds 0.84 electrons, and the two across it 0.69 each on average. These counts move charge from anions to cations, so they compare only between sites with like neighbours, and to about 0.03 electron. In our tests an imbalance of under 0.2 electron followed the gradient poorly.", "Where the asymmetry is near 1, Vzz's sign and axis say little.", "The remaining notes are on the crystal's structure and ground state.", "The crystal's relaxation moved far from the starting structure."]}, "run_times": {"this_property": ["r²SCAN single point with electric field gradients, 2 runs (9 atoms): 22 s (960 k-points) and 81 s (1,920 k-points) on 16 vCPUs (Intel Xeon).", "r²SCAN single point (9 atoms, 432 k-points): 9 s on 16 vCPUs (AMD EPYC).", "Together these used 30 vCPU-minutes."]}}